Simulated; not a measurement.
{"property": "cleavage", "host": "Au", "host_structure": "fcc", "plane": "(1 1 1)", "series": ["The cleavage of fcc Au", "The cleavage of fcc crystals on (1 1 1)"], "definition": "The work of separation is the energy to part the crystal at a cut, per unit area, and so is the sum of the two new faces' energies. The rigid one moves the two sides apart with no atom relaxed, and the traction is its slope with the opening. The cut is the one with the lowest relaxed work that was found in the plane's own cell, and the lowest work also counts any wider cell that was searched. Griffith's toughness is the stress intensity at which a sharp mode-I crack on this plane releases the lowest work, by anisotropic elasticity in plane strain. It is given as a range over the directions of the crack's front. It leaves out lattice trapping and plastic flow, so a ductile metal's real toughness is far higher. The z axis is the plane's normal, so a slab's upper face is (1 1 1).", "method": "r²SCAN in VASP 6.6.1 (a patched build), on 7 atoms that are 16.7 Å thick, in a cell of 2.92 × 2.92 Å at 60°, with about 12.5 Å of vacuum once they're apart. The learned potential PET-MAD ranked 1 cut of the plane's own cell, and searched the lowest for other forms, in 32 relaxations from shakes and bursts of heat. It searched 1 doubled cell and the 2×2 one likewise, for reconstructions and stepped cuts, in 177 more. r²SCAN then relaxed the starts that are listed, and every value and structure here is DFT's. No atom was added or removed, and a reconstruction of a longer period would be missed. Proposed forms in which a layer peels off, or a whole dense plane of a clean face slides onto other sites, were left out, since in a metastable crystal they begin another phase. The slab's middle, with 1 of its atoms, was held as in the crystal. The rest was relaxed on 192 k-points, and the energy is on 484 k-points, with Methfessel–Paxton smearing of 0.3 eV and, where its faces differ, a dipole correction. A relaxation had that only if the slab has a gap and its two vacuum levels differ by over 1 eV. The closed cell has the same points in the plane, and its cut was opened by lengthening its third vector, with fewer points along that as it opens, which can move the curve's tail by up to 3% of the work. All values are from plane waves to 600 eV and the PAW dataset Au_sv_GW. Stresses were corrected for the basis's Pulay stress. The clean cells were run without spin. PBEsol, RPBE and r²SCAN+rVV10 repeated the key energies, and the traction at r²SCAN's peak, as single points on its structures, strained to their own lattices, but for r²SCAN+rVV10, which is on r²SCAN's. The other functionals had the starting moments of r²SCAN's magnetic states, and tried no others. Bader's charges are from critic2. Neighbours are listed out to 3.56 Å, or to 1.22 times the nearest one's distance if that is more, and gaps are those on the k-mesh. There is no spin–orbit coupling, zero-point motion or temperature.", "known_errors": "The main method missed its check against published measurements, most of them taken from abstracts or at second hand: Griffith's toughness was off by 64% (1.3 MPa√m) at the median of 12 measured planes of metallic crystals, and too low in 9, as plastic flow adds to the real one, and the order was right in 60% of the pairs whose measurements differ by over 30%. The plane of lowest toughness was one that is seen to cleave most readily in 36 of 47 crystals. In a sample of planes, a finer k-mesh or a thicker slab moved the work by under 1%, but by 3% where a face reconstructs deeply. Single points in a second code, our DFT code, on the same structures gave most works within 2%, and all within about 4%. With dispersion a slab still attracts its images: twice the vacuum raised such functionals' works by up to 0.013 J/m², which is 3% of a layered crystal's. A harder search of the wider cells was then added wherever a wider form competes, except in metallic elements, but such a plane may have a still lower one. The traction is that of the cut of the lowest rigid work, and on the learned potential another cut's peak is over 10% lower in 4% of planes.", "rigid_work_of_separation_J_per_m2": {"r2SCAN": 1.76, "PBEsol": 1.985, "RPBE": 1.053, "r2SCAN+rVV10": 2.41}, "relaxed_work_of_separation_J_per_m2": {"r2SCAN": 1.752, "PBEsol": 1.98, "RPBE": 1.045, "r2SCAN+rVV10": 2.4}, "agreement_on_the_lowest_work": "The methods span 1.35 J/m², or 76% of their mean size.", "peak_traction_GPa": {"r2SCAN": 12.9, "PBEsol": 15.5, "RPBE": 9.6, "r2SCAN+rVV10": 15.1}, "agreement_on_the_traction": "The methods span 5.9 GPa, or 44% of their mean size.", "opening_at_the_peak_r2SCAN_ang": 0.45, "Griffith_toughness_r2SCAN_MPa_sqrt_m": [0.328, 0.337], "stiffness_along_the_normal_r2SCAN_GPa": 185, "cut": {"bonds_broken_in_the_cell": "3 Au–Au of 2.92 Å", "outermost_atoms": "1 Au on both faces", "gap_between_its_atomic_planes_ang": 2.38, "bonds_broken_per_nm2": 40.7, "rigid_work_per_broken_bond_r2SCAN_eV": 0.27}, "perfect_crystal_r2SCAN": {"space_group": "Fm-3m (225)", "conventional_cell_to_which_the_indices_refer": {"a_ang": 4.125}, "atoms": [{"element": "Au", "neighbours_ang": "12 Au at 2.917", "bader_charge_e": 0.0}]}, "rigid_opening_r2SCAN": {"columns": ["opening_ang", "energy_J_per_m2", "traction_GPa"], "rows": ["0 | 0.0 | 0.19", "0.15 | 0.074 | 8.49", "0.3 | 0.232 | 12.0", "0.45 | 0.421 | 12.9", "0.6 | 0.61 | 12.3", "0.8 | 0.84 | 10.7", "1.05 | 1.079 | 8.52", "1.4 | 1.324 | 5.78", "1.9 | 1.539 | 3.2", "2.6 | 1.683 | 1.33", "3.6 | 1.744 | 0.26", "apart | 1.76 | –"]}, "starts_on_the_coarser_mesh_r2SCAN": [{"start": "the rigid cut", "work_J_per_m2": 1.75, "ended": "as the one given"}, {"start": "a shake of the best", "work_J_per_m2": 1.75}], "relaxed_slab_r2SCAN": {"work_function_eV": 5.15, "outermost_atoms_of_either_face": [{"element": "Au", "depth_ang": 0.0, "moved_outwards_ang": 0.0, "moved_sideways_ang": 0.0, "neighbours_ang": "6 Au at 2.917, 3 Au at 2.935", "bader_charge_e": -0.03}, {"element": "Au", "depth_ang": 2.4, "moved_outwards_ang": -0.02, "moved_sideways_ang": 0.0, "neighbours_ang": "3 Au at 2.904, 6 Au at 2.917, 3 Au at 2.935", "bader_charge_e": 0.02}], "structure": {"cell_ang": [[2.917, 0.0, 0.0], [1.458, 2.526, 0.0], [0.0, 0.0, 26.8]], "atoms_ang": ["Au 1.458 0.842 6.249", "Au 2.917 1.684 8.653", "Au 4.375 2.526 11.018", "Au 5.834 3.368 13.395", "Au 7.292 4.210 15.771", "Au 8.751 5.052 18.137", "Au 10.209 5.894 20.541"]}}, "run_times": ["r²SCAN relaxation of the crystal, in VASP (1 atoms): 191 s on 16 vCPUs (Intel Xeon).", "a search of cuts and their faces on the learned potential PET-MAD (7 atoms): 45 s on 16 vCPUs (Intel Xeon).", "r²SCAN relaxation of a slab, in VASP (7 atoms): 332 s on 16 vCPUs (AMD EPYC).", "r²SCAN relaxation of a slab, from a shake, in VASP (7 atoms): 1,513 s on 16 vCPUs (AMD EPYC).", "r²SCAN single point of the closed cell, in VASP (7 atoms): 409 s on 16 vCPUs (AMD EPYC).", "r²SCAN single point of a slab, in VASP, 2 runs (7 atoms): 161 to 201 s each on 16 vCPUs (AMD EPYC).", "r²SCAN single point of a partly opened cut, in VASP, 10 runs (7 atoms): 220 to 582 s each on 16 vCPUs (AMD EPYC, Intel Xeon).", "PBEsol relaxation of the crystal, in VASP (1 atoms): 60 s on 16 vCPUs (AMD EPYC).", "PBEsol single point of the closed cell, in VASP (7 atoms): 128 s on 16 vCPUs (AMD EPYC).", "PBEsol single point of a slab, in VASP, 2 runs (7 atoms): 96 to 125 s each on 16 vCPUs (AMD EPYC).", "PBEsol single point of a partly opened cut, in VASP (7 atoms): 161 s on 16 vCPUs (AMD EPYC).", "RPBE relaxation of the crystal, in VASP (1 atoms): 42 s on 16 vCPUs (Intel Xeon).", "RPBE single point of the closed cell, in VASP (7 atoms): 161 s on 16 vCPUs (AMD EPYC).", "RPBE single point of a slab, in VASP, 2 runs (7 atoms): 75 to 142 s each on 16 vCPUs (AMD EPYC).", "RPBE single point of a partly opened cut, in VASP (7 atoms): 231 s on 16 vCPUs (AMD EPYC).", "r²SCAN+rVV10 single point of the closed cell, in VASP (7 atoms): 433 s on 16 vCPUs (AMD EPYC).", "r²SCAN+rVV10 single point of a slab, in VASP, 2 runs (7 atoms): 200 to 281 s each on 16 vCPUs (AMD EPYC).", "r²SCAN+rVV10 single point of a partly opened cut, in VASP (7 atoms): 418 s on 16 vCPUs (AMD EPYC).", "a search of faces in a wider cell on the learned potential PET-MAD, 2 runs (14 to 28 atoms): 114 to 229 s each on 16 vCPUs (AMD EPYC, Intel Xeon).", "r²SCAN phonons and stiffness of the unstrained crystal, in VASP (32 atoms): 8,925 s on 32 vCPUs (AMD EPYC)."]}